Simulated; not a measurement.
{"material": "amorphous SrTiO₃", "defect": "interstitial Cl", "method": "These results are calculated by density functional theory, in the hybrid HSE06 unless a key names another functional. The film is modelled by 6 periodic cells, with no surface, which were chosen from 8 for a low energy and a wide gap. First the learned potential PET-MAD-S 1.6 quenched them from the melt at about 60 K/ps, with springs to keep hot anions from pairing. r²SCAN then aged each by keeping whichever of over 100 local disturbances lowered it, and r²SCAN+rVV10 relaxed it to zero stress. Plain r²SCAN then relaxed its atoms once more. Each site is a random hollow of a cell. The film only relaxes about the defect, and isn't melted or annealed with it, so an impurity that was there during growth may be bonded otherwise. The search can move the defect by a bond or more, and to another place at each charge. Our plane-wave PAW DFT code relaxed each charge at fixed volume and spin, first in r²SCAN (500 eV) from distorted starts and from the neighbouring charges' structures, and then in HSE06 (450 eV) from the best of those, at Γ. Spin–orbit coupling and zero-point motion are left out. Charged cells have Kumagai and Oba's correction, and vertical levels that of Gake et al., both in our own code, with the film's dielectric constants from perturbation theory in r²SCAN, at Γ in one to three of its cells.", "known_error": "In our tests, mostly on vacancies, H and main-group guests in oxides and nitrides, a site's thermodynamic level in HSE06 moved by 0.05 eV in VASP at the same structures (root mean square), by 0.2 in a cell four times as large, and by 0.2 with 60% more starts, which moved a mean of six sites by 0.1. Most hardly moved, and a few by 1 eV or more. Those starts moved HSE06's vertical levels by 0.4 eV, and formation energies in both HSE06 and r²SCAN by 0.2, apart from two sites in Si₃N₄. Where we compared them, HSE06's gaps of such cells lay from about 1.5 eV under measured ones (SiO₂ and AlN) to about 1 over (Nb₂O₅), so whether a level near an edge is in a real film's gap isn't settled.", "check_against_measurements": "In HSE06, eleven vertical levels in amorphous oxides were 0.9 eV from measured absorption, photoemission and detrapping energies (root mean square), which misses our bar of 0.6, though an absorption also has the attraction that these leave out. The error in a change was 1.2 eV, against 2.1 for predicting none. HSE06's thermodynamic levels in two silicate glasses failed against redox potentials in melts: under 80% of pairs were in order, and changes were worse than predicting none. A melt compensates each charge and these cells don't, and the errors follow the defect's charge, by about 1 eV for each unit.", "definitions": "A level is the Fermi level at which two relaxed charges are equal in energy, whatever barrier lies between them. A vertical level keeps the atoms of its first charge, and has no attraction between electron and hole. Each method's edges are its own highest filled and lowest empty levels of the same cell with nothing added. They can be tail states, and they and the film's own traps can lie on the miscoordinated atoms that a fast quench leaves. U is the level at which a charge gains an electron less that at which it loses one. It is given only at sites where every carrier is on or beside the defect, so its mean needn't be the difference of the mean levels. A carrier counts as spread if under about half of it lies in a sphere of 15 atoms' volume. So small a cell can't hold a shallow, hydrogen-like state. A state with no unpaired electron is spin-restricted. Each method has its own state of each charge, which is the lowest that it found, except that one with a spread carrier has to be 0.7 eV lower to count, and one with a carrier trapped elsewhere 0.5 eV. Charges that weren't tried can be lower, as the film itself can trap further carriers. A bond is any contact within 0.45 Å of the covalent radii's sum that no third atom bridges at over 80°. Formation energies have the Fermi level at the method's own valence edge, and exchange atoms with Cl₂ molecules. They leave out what the glass itself gained, where undoing the defect shows a gain. An atom's spin or share is that in its Voronoi cell.", "charges_tried": ["+1", "0", "−1"], "site": "1 of 6", "place_angstrom": [11.66, 6.84, 2.83], "the_host_cells_atoms_by_number_of_bonds_in_r2scan": {"O": {"2": 1, "3": 10, "4": 48, "5": 4}, "Sr": {"5": 1, "6": 8, "7": 9, "8": 2, "9": 1}, "Ti": {"4": 3, "5": 17, "6": 1}}, "structure_before_relaxing_made_from_the_r2scan_host": {"lattice_angstrom": [[11.994, 0.197, -0.07], [0.201, 11.336, -0.005], [-0.07, -0.004, 11.372]], "positions_angstrom": {"O1": [6.09, 8.3, 1.31], "O2": [8.15, 10.13, 2.03], "O3": [11.66, 6.28, 7.57], "O4": [7.98, 3.08, 9.49], "O5": [3.28, 1.08, 1.84], "O6": [11.63, 4.36, 5.38], "O7": [2.01, 10.99, 9.02], "O8": [2.81, 3.85, 11.35], "O9": [4.29, 8.59, 3.77], "O10": [4.57, 6.21, 6.35], "O11": [7.09, 2.88, 3.78], "O12": [4.93, 10.62, 11.41], "O13": [2.31, 11.49, 6.18], "O14": [8.12, 6.04, 11.34], "O15": [1.12, 10.56, 0.79], "O16": [10.09, 4.33, 10.76], "O17": [11.24, 0.11, 7.97], "O18": [6.34, 3.1, 7.26], "O19": [0.9, 2.16, 8.48], "O20": [9.25, 8.57, 6.23], "O21": [9.56, 2.93, 4.23], "O22": [7.79, 4.93, 5.82], "O23": [4.37, 6.12, -0.12], "O24": [10.22, 0.07, 12.96], "O25": [8.97, 10.88, 7.54], "O26": [0.01, 1.77, 0.14], "O27": [7.5, 10.69, 4.61], "O28": [1.39, 10.62, 3.68], "O29": [10.06, -0.73, 5.0], "O30": [4.81, 1.34, 4.69], "O31": [5.45, 10.7, 2.8], "O32": [4.74, 3.23, 2.61], "O33": [8.25, 8.43, 8.92], "O34": [5.12, 7.76, 8.53], "O35": [9.58, 11.14, 10.25], "O36": [4.48, 2.45, 9.77], "O37": [12.39, 13.31, 2.86], "O38": [6.13, 3.93, 0.17], "O39": [0.68, 5.22, 2.01], "O40": [6.35, 1.45, 1.65], "O41": [8.4, 3.33, 1.28], "O42": [7.12, 8.16, 4.42], "O43": [5.22, 9.85, 6.03], "O44": [9.83, 8.31, 3.54], "O45": [2.27, 2.15, 4.55], "O46": [6.62, 10.97, 8.75], "O47": [-0.22, 1.33, 5.84], "O48": [4.57, 4.8, 8.81], "O49": [4.4, 1.14, 7.47], "O50": [8.0, 5.59, 8.46], "O51": [9.63, 3.23, 7.26], "O52": [2.21, 7.55, 1.83], "O53": [7.51, 9.99, 11.02], "O54": [2.61, 8.08, 7.53], "O55": [3.04, 5.38, 3.61], "O56": [10.24, 8.73, 0.45], "O57": [9.45, 5.47, 3.42], "O58": [0.33, 7.6, 9.86], "O59": [11.9, 8.99, 7.14], "O60": [0.78, 7.37, 4.32], "O61": [3.47, 3.27, 6.62], "O62": [6.75, 5.18, 2.92], "O63": [2.16, 5.92, 8.65], "Sr64": [9.96, 6.74, 9.65], "Sr65": [6.41, 1.33, 10.59], "Sr66": [4.73, 6.64, 2.34], "Sr67": [5.03, 4.28, 4.93], "Sr68": [2.3, 3.32, 2.38], "Sr69": [2.48, 8.97, 5.35], "Sr70": [6.99, 7.32, 6.85], "Sr71": [1.75, 6.1, 11.19], "Sr72": [6.67, 0.59, 6.54], "Sr73": [11.78, 9.18, 2.56], "Sr74": [-0.04, 9.91, 10.06], "Sr75": [8.47, 0.95, 3.17], "Sr76": [4.3, 10.08, 8.4], "Sr77": [3.23, 9.9, 1.84], "Sr78": [10.38, 2.11, 9.43], "Sr79": [2.38, 1.46, 10.65], "Sr80": [1.27, 4.2, 7.23], "Sr81": [10.74, 3.95, 1.96], "Sr82": [6.41, 7.42, 10.43], "Sr83": [8.27, 7.2, 2.15], "Sr84": [10.73, 6.7, 5.3], "Ti85": [4.41, 4.39, 10.7], "Ti86": [0.86, 7.32, 8.16], "Ti87": [8.32, 4.26, 11.03], "Ti88": [5.77, 9.5, 4.38], "Ti89": [11.96, 0.8, 1.38], "Ti90": [1.63, 6.36, 3.08], "Ti91": [0.91, 0.54, 7.72], "Ti92": [4.81, 1.26, 2.72], "Ti93": [3.47, 1.47, 5.9], "Ti94": [6.34, 10.05, 1.13], "Ti95": [9.3, 10.22, 0.55], "Ti96": [7.97, 4.0, 7.76], "Ti97": [8.2, 10.2, 9.12], "Ti98": [0.95, 0.9, 4.45], "Ti99": [10.62, 2.98, 5.68], "Ti100": [3.86, 6.63, 7.9], "Ti101": [8.18, 4.41, 4.14], "Ti102": [8.75, 9.27, 4.61], "Ti103": [10.47, 10.13, 6.71], "Ti104": [6.5, 3.46, 2.02], "Ti105": [4.69, 3.03, 8.06], "Cl106": [11.66, 6.84, 2.83]}}, "gap_in_hse06_ev": 4.8, "gap_in_r2scan_ev": 3.48, "levels": [{"charges": "+1/0", "above_valence_edge_in_hse06_ev": 2.19, "below_conduction_edge_in_hse06_ev": 2.61, "above_valence_edge_in_r2scan_ev": 1.21, "notes_on_hse06": ["Here the spin changes on the atoms beside the Cl, and hardly on the Cl itself."]}, {"charges": "0/−1", "above_valence_edge_in_hse06_ev": 0.93, "below_conduction_edge_in_hse06_ev": 3.86, "above_valence_edge_in_r2scan_ev": 0.36, "notes_on_hse06": ["Here the spin changes on the atoms beside the Cl, and hardly on the Cl itself."]}, {"charges": "+1/−1", "above_valence_edge_in_hse06_ev": 1.56, "below_conduction_edge_in_hse06_ev": 3.24, "above_valence_edge_in_r2scan_ev": 0.78}], "vertical_levels": [{"from_charge": "0", "to_charge": "−1", "above_valence_edge_in_hse06_ev": 3.54, "below_conduction_edge_in_hse06_ev": 1.26}], "u_by_charge_in_hse06_ev": {"0": -1.25}, "states_in_hse06": [{"charge": "+1", "unpaired_electrons": 0, "carriers": "on or beside the defect", "lowest_of_the_charges_tried_at_fermi_levels": "below 1.56 eV", "formation_energy_in_hse06_ev": -1.5, "formation_energy_in_r2scan_ev": -0.9, "correction_included_in_hse06_ev": 0.23, "bonds_of_the_added_Cl": "O at 1.65, Sr at 2.84, Sr at 3.05 Å", "new_bonds_between_anions": ["O16–Cl106 at 1.65 Å"], "other_minima": [{"uncorrected_energy_over_this_in_hse06_ev": 1.31, "unpaired_electrons": 2, "carriers": "some trapped elsewhere in the film"}], "unpaired_electrons_tried_in_either_method": [0, 2], "starts": {"HSE06": 4, "r²SCAN": 21}, "largest_force_ev_per_angstrom": 0.037, "relaxed_positions_of_atoms_that_moved_over_0.15_angstrom": {"O1": [6.21, 8.22, 1.28], "O14": [8.27, 5.97, 11.32], "O16": [10.1, 4.26, 10.27], "O21": [9.46, 2.92, 4.39], "O22": [7.56, 4.88, 5.91], "O26": [-0.06, 1.55, -0.1], "O41": [8.53, 3.44, 1.3], "O57": [9.37, 5.53, 3.7], "Sr64": [9.95, 6.77, 9.48], "Sr78": [10.26, 1.89, 9.29], "Sr79": [2.31, 1.57, 10.57], "Sr81": [10.83, 4.02, 2.64], "Ti87": [8.11, 4.22, 11.1], "Ti101": [8.07, 4.43, 4.27], "Cl106": [11.3, 4.82, -0.04]}}, {"charge": "0", "unpaired_electrons": 1, "carriers": "on or beside the defect", "formation_energy_in_hse06_ev": 0.68, "formation_energy_in_r2scan_ev": 0.31, "bonds_of_the_added_Cl": "Sr at 2.79, Sr at 3.01, Sr at 3.01 Å", "atoms_with_most_spin": [{"atom": "O16", "spin": 0.68, "from_the_added_atom_angstrom": 2.4, "bonds": "Ti at 1.92, Sr at 2.41, Sr at 2.63 Å"}, {"atom": "O4", "spin": 0.19, "from_the_added_atom_angstrom": 4.6, "bonds": "Ti at 1.95, Ti at 2.03, Sr at 2.64, Sr at 2.74 Å"}, {"atom": "Cl106", "spin": 0.14}], "unpaired_electrons_tried_in_either_method": [1], "starts": {"HSE06": 2, "r²SCAN": 28}, "largest_force_ev_per_angstrom": 0.016, "relaxed_positions_of_atoms_that_moved_over_0.15_angstrom": {"O4": [7.67, 2.99, 9.41], "O6": [11.52, 4.34, 5.51], "O14": [8.23, 5.92, 11.32], "O15": [1.04, 10.37, 0.92], "O16": [9.59, 4.03, 9.94], "O18": [6.23, 3.14, 7.15], "O19": [0.85, 2.16, 8.32], "O26": [-0.16, 1.29, -0.17], "O35": [9.62, 10.95, 10.26], "O37": [12.45, 13.28, 2.67], "O39": [0.69, 5.21, 2.36], "O47": [-0.28, 1.3, 5.7], "O50": [7.82, 5.56, 8.41], "O51": [9.4, 3.05, 7.14], "O56": [10.16, 8.62, 0.59], "Sr64": [9.97, 6.6, 9.51], "Sr65": [6.15, 1.18, 10.59], "Sr71": [1.84, 6.27, 11.17], "Sr78": [10.12, 1.79, 9.22], "Sr79": [2.1, 1.79, 10.45], "Sr81": [10.77, 4.0, 2.15], "Ti87": [8.01, 4.18, 11.01], "Ti89": [11.9, 0.68, 1.3], "Ti90": [1.73, 6.38, 3.19], "Cl106": [11.88, 4.58, -0.59]}}, {"charge": "−1", "unpaired_electrons": 0, "lowest_of_the_charges_tried_at_fermi_levels": "above 1.56 eV", "formation_energy_in_hse06_ev": 1.62, "formation_energy_in_r2scan_ev": 0.67, "correction_included_in_hse06_ev": -0.03, "bonds_of_the_added_Cl": "Sr at 2.87, Sr at 2.94, Sr at 2.98, Sr at 3.33 Å", "other_minima": [{"uncorrected_energy_over_this_in_hse06_ev": 0.16, "unpaired_electrons": 0}], "unpaired_electrons_tried_in_either_method": [0, 2], "starts": {"HSE06": 3, "r²SCAN": 17}, "largest_force_ev_per_angstrom": 0.035, "relaxed_positions_of_atoms_that_moved_over_0.15_angstrom": {"O2": [8.24, 10.26, 1.83], "O4": [7.92, 3.21, 9.46], "O14": [8.03, 6.09, 11.21], "O15": [1.48, 10.86, 0.59], "O20": [9.3, 8.49, 6.39], "O24": [10.53, -0.27, 12.81], "O29": [10.15, -0.86, 5.1], "O33": [7.84, 8.26, 8.78], "O35": [9.01, 12.23, 11.04], "O39": [0.77, 5.14, 2.1], "O41": [8.37, 3.54, 1.34], "O42": [7.07, 8.18, 4.57], "O44": [9.66, 8.27, 3.68], "O50": [8.2, 5.57, 8.25], "O51": [9.56, 3.05, 7.21], "O56": [9.9, 9.75, -1.26], "Sr64": [9.88, 6.9, 9.51], "Sr70": [6.89, 7.15, 6.83], "Sr73": [11.61, 9.33, 3.05], "Sr74": [0.22, 9.85, 10.06], "Sr82": [6.22, 7.43, 10.48], "Ti95": [9.26, 10.61, 0.26], "Ti97": [8.1, 9.95, 9.06], "Ti102": [8.72, 9.21, 4.82], "Cl106": [10.87, 7.61, 0.87]}}]}